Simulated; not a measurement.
{"formula": "K3Sr2PaTe6", "space_group": "C2/m", "property": "Bader charges", "method": {"name": "r²SCAN+rVV10, with Bader's analysis of the density", "program": "our DFT code", "known_error": "In our tests on over 100 crystals, our DFT code's and VASP's mean charges of an element differed by 0.01 e in the median, and by about 0.3 e at most, in perchlorates, where our DFT code's match a calculation with all the electrons."}, "notes": ["A Bader charge is not an oxidation state: in a salt it's usually smaller, and in an alloy it also counts how the atoms share the space.", "Our own script averages the atoms' charges, and gives any maximum of the density on a bond between two like atoms of a non-metal or metalloid to those atoms.", "The values leave out spin–orbit coupling.", "The remaining notes are on the crystal's structure and ground state.", "Few compounds of Pa have been made, so a missing competing phase is likelier than usual.", "The gap in r²SCAN+rVV10 is typically 20 to 30% too narrow, by our tests.", "With spin–orbit coupling a gap in r²SCAN+rVV10 is usually too narrow, so it needn't be nearer the real one than the gap without."], "structure": {"cell": {"a": 8.086, "b": 13.989, "c": 8.477, "beta": 108.59}, "sites": [["K", "2a", 0, 0, 0], ["K", "4g", 0, 0.3254, 0], ["Sr", "4h", 0, 0.1656, 0.5], ["Pa", "2d", 0, 0.5, 0.5], ["Te", "4i", 0.2688, 0, 0.7195], ["Te", "8j", 0.2259, 0.3463, 0.7176]], "relaxed_in": "r²SCAN+rVV10", "starting_structure": "a calculated one from the Alexandria database"}, "values": {"mean_charges_e": {"K": 0.8, "Sr": 1.47, "Pa": 1.98, "Te": -1.22}, "mean_basin_volumes_Å3": {"K": 22.8, "Sr": 20.6, "Pa": 22.4, "Te": 53.7}}, "ground_state": {"method": "r²SCAN+rVV10", "program": "our DFT code", "energy_above_hull_meV_per_atom": 0, "magnetic_order": "none"}, "run_times": {"this_property": ["Our DFT code, r²SCAN+rVV10 single point with Bader charges (12 atoms, 100 k-points): 19 s on 16 vCPUs (AMD EPYC)."]}}